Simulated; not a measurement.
{"series": "Exchange of hydroxide, oxide or water for C₇H₅NO₄, to give M(IV) with 1 × dipicolinate, at a net charge of 0", "what_changes": "the element M", "about": "These values are gathered from the members' own records, and the series may have further members that aren't given here. A pair of members is compared in the methods that have both. The methods disagree on it if two put it in opposite orders, each by more than any stated margin, and it's otherwise too close to tell if one is within that margin. Signs are counted likewise. A percentage is null where the mean size is within the margin. Agreement between methods doesn't show that they're right.", "quantities": [{"quantity": "log₁₀ K of exchange, with 12 outer waters", "methods_and_checks": ["Single points in def2-TZVPD and SMD water, with any CCSD(T) in a local approximation (DLPNO) and near its basis limit, on B3LYP-D4's structures and vibrations of the lowest forms that a learned potential proposed, at 25 °C. Any CCSD(T) has ωB97M-V's outer waters. All methods share their arrangements, which scatter by about 6 kJ/mol a solute, so small differences between members may be chance. We found too few measured constants of this sort to check it. As a rough guide, this is the check of our binding constants. Against 553 binding constants that were measured, or follow from measured constants, ωB97M-V's values with 12 outer waters were 2.5 powers of ten off on average (50% of their mean size), with a mean error of +1.8."], "members": [{"member": "Ti", "note": "[Ti(OH)₄(H₂O)₂] + C₇H₅NO₄ ⇌ [TiO(C₇H₃NO₄)(H₂O)₃] + 2 H₂O.", "ωB97M-V": 16.7, "PBE0-D3(BJ)": 15.7, "r²SCAN-D4": 15.4}, {"member": "Zr", "note": "[Zr(OH)₄(H₂O)₂] + C₇H₅NO₄ ⇌ [Zr(C₇H₃NO₄)(OH)₂(H₂O)₂] + 2 H₂O.", "ωB97M-V": 18.0, "PBE0-D3(BJ)": 17.9, "r²SCAN-D4": 16.7}, {"member": "Hf", "note": "[Hf(OH)₄(H₂O)₂] + C₇H₅NO₄ ⇌ [Hf(C₇H₃NO₄)(OH)₂(H₂O)₂] + 2 H₂O.", "ωB97M-V": 20.8, "PBE0-D3(BJ)": 20.2, "r²SCAN-D4": 19.9}], "agreement": {"margin": 0.5, "all methods": {"on_each_member's_sign": {"agree": 3, "disagree": 0}, "on_each_pair's_order": {"agree": 3, "disagree": 0}}, "PBE0-D3(BJ) against ωB97M-V": {"on_each_member's_sign": {"agree": 3, "disagree": 0}, "on_each_pair's_order": {"agree": 3, "disagree": 0}, "mean_difference": -0.567, "mean_absolute_difference_as_percent_of_the_mean_size": 3.1, "mean_absolute_difference_in_changes_between_members_as_percent_of_their_mean_size": 22.0}, "r²SCAN-D4 against ωB97M-V": {"on_each_member's_sign": {"agree": 3, "disagree": 0}, "on_each_pair's_order": {"agree": 3, "disagree": 0}, "mean_difference": -1.17, "mean_absolute_difference_as_percent_of_the_mean_size": 6.3, "mean_absolute_difference_in_changes_between_members_as_percent_of_their_mean_size": 9.8}}}, {"quantity": "log₁₀ K of exchange, with no outer waters", "methods_and_checks": ["Single points in def2-TZVPD and SMD water, with any CCSD(T) in a local approximation (DLPNO) and near its basis limit, on B3LYP-D4's structures and vibrations of the lowest forms that a learned potential proposed, at 25 °C. Each species' form was chosen by ωB97M-V, allowing for outer waters, and so needn't be its lowest without them, or in another method. We found too few measured constants of this sort to check it. As a rough guide, this is the check of our binding constants. Against 553 binding constants that were measured, or follow from measured constants, ωB97M-V's values with no outer waters were 9.3 powers of ten off on average (185% of their mean size), with a mean error of +9.3."], "members": [{"member": "Ti", "note": "[Ti(OH)₄(H₂O)₂] + C₇H₅NO₄ ⇌ [TiO(C₇H₃NO₄)(H₂O)₃] + 2 H₂O.", "ωB97M-V": 15.4, "PBE0-D3(BJ)": 14.9, "r²SCAN-D4": 14.1, "LC-ωPBE-D3(BJ)": 17.5}, {"member": "Zr", "note": "[Zr(OH)₄(H₂O)₂] + C₇H₅NO₄ ⇌ [Zr(C₇H₃NO₄)(OH)₂(H₂O)₂] + 2 H₂O.", "ωB97M-V": 18.7, "PBE0-D3(BJ)": 18.5, "r²SCAN-D4": 18.0, "LC-ωPBE-D3(BJ)": 19.8}, {"member": "Hf", "note": "[Hf(OH)₄(H₂O)₂] + C₇H₅NO₄ ⇌ [Hf(C₇H₃NO₄)(OH)₂(H₂O)₂] + 2 H₂O.", "ωB97M-V": 19.2, "PBE0-D3(BJ)": 18.8, "r²SCAN-D4": 18.4, "LC-ωPBE-D3(BJ)": 20.2}], "agreement": {"margin": 0.5, "all methods": {"on_each_member's_sign": {"agree": 3, "disagree": 0}, "on_each_pair's_order": {"agree": 2, "disagree": 0, "too_close_to_tell": 1}}, "PBE0-D3(BJ) against ωB97M-V": {"on_each_member's_sign": {"agree": 3, "disagree": 0}, "on_each_pair's_order": {"agree": 2, "disagree": 0, "too_close_to_tell": 1}, "mean_difference": -0.367, "mean_absolute_difference_as_percent_of_the_mean_size": 2.1, "mean_absolute_difference_in_changes_between_members_as_percent_of_their_mean_size": 7.9}, "r²SCAN-D4 against ωB97M-V": {"on_each_member's_sign": {"agree": 3, "disagree": 0}, "on_each_pair's_order": {"agree": 2, "disagree": 0, "too_close_to_tell": 1}, "mean_difference": -0.933, "mean_absolute_difference_as_percent_of_the_mean_size": 5.3, "mean_absolute_difference_in_changes_between_members_as_percent_of_their_mean_size": 15.8}, "LC-ωPBE-D3(BJ) against ωB97M-V": {"on_each_member's_sign": {"agree": 3, "disagree": 0}, "on_each_pair's_order": {"agree": 2, "disagree": 0, "too_close_to_tell": 1}, "mean_difference": 1.4, "mean_absolute_difference_as_percent_of_the_mean_size": 7.9, "mean_absolute_difference_in_changes_between_members_as_percent_of_their_mean_size": 28.9}}}, {"quantity": "the product's shortest bond from the centre to that ligand, in Å", "methods_and_checks": ["B3LYP-D4 in C-PCM water, with no outer waters. Each species' form was chosen by ωB97M-V, allowing for outer waters, and so needn't be its lowest without them, or in another method."], "members": [{"member": "Ti", "note": "In [TiO(C₇H₃NO₄)(H₂O)₃].", "B3LYP-D4": 2.094}, {"member": "Zr", "note": "In [Zr(C₇H₃NO₄)(OH)₂(H₂O)₂].", "B3LYP-D4": 2.199}, {"member": "Hf", "note": "In [Hf(C₇H₃NO₄)(OH)₂(H₂O)₂].", "B3LYP-D4": 2.191}]}]}